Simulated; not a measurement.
{"material": "K(110) on TeO₂(100) (paratellurite structure)", "family": "metal films on ceramics with which they would react", "design": {"metal": "K(110)", "substrate": "TeO2(100)"}, "interface": "K(110) on TeO₂(100) (paratellurite structure)", "metal_structure": "bcc", "model": "A clean film on a clean face, at 0 K. It is strained to a common cell with at least six of its atoms to a layer, and never to a smaller one or a multiple of that, even where the two lattices match, so it usually meets the face at many different sites. The work of adhesion is the work to part them, or twice the metal's surface energy if that is less. The contact angle follows from it by the Young–Dupré equation.", "method": "r²SCAN+rVV10 with PAW at 450 eV, in the DFT code. The learned potential PET-MAD searched for the face's reconstruction and the film's placing, and DFT relaxed the lowest that it found, with the ceramic's lower half held and the film's outer layers rigid. There is no dipole correction. Each material's crystal and surface energy, and an insulator's band edges, were calculated once beforehand, and aren't among this design's timed runs.", "check_against_measurements": {"summary": "This method failed its check. On 45 pairs that would react, changes in the work of adhesion were 1.3 J/m² from those of liquid drops, mostly read at second hand, where 0.45 was allowed and predicting none gives 0.94. Under half of the large changes had the right sign. The drops' works were divided by 0.78, for temperature. A real drop lies on the products of its reaction, while this film lies on the unreacted crystal. The angle was not scored, and the height and any barrier are unchecked.", "properties": {}}, "known_limit": "The work to part is the strained film's, while the metal's surface energy is the unstrained one. The contact angle, the cap on the work of adhesion and any interface energy therefore mix the two, and may be biased where the strain changes the film's area by over 5%, as it does in this cell. The size of that bias wasn't calculated.", "caution": "Some of these results are doubtful; see the notes after them.", "work_of_adhesion_J_per_m2": 0.26, "work_to_part_J_per_m2": 2.96, "work_to_part_before_sides_relax_J_per_m2": 6.33, "work_to_part_by_PET_MAD_J_per_m2": 2.49, "given_back_as_sides_relax_J_per_m2": {"film": 0.44, "ceramic": 2.92}, "contact_angle_degrees": 0, "metal_surface_energy_J_per_m2": 0.13, "ceramic_surface_energy_mean_of_both_faces_J_per_m2": 0.66, "first_layer_above_highest_ceramic_atom_angstrom": -3.86, "first_layer_to_nearest_ceramic_atom": {"K–Te": {"least_angstrom": 3.32, "mean_angstrom": 3.47, "film_atoms": 7, "film_atoms_near_the_least": 7, "near_means_within_angstrom": 0.35}, "K–O": {"least_angstrom": 2.43, "mean_angstrom": 2.53, "film_atoms": 7, "film_atoms_near_the_least": 7, "near_means_within_angstrom": 0.35}}, "in_the_top_angstrom_of_a_cell_of_the_bare_face": "1 Te and 3 O", "area_angstrom2": 146.1, "film_principal_strains": [0.0397, 0.0102], "angle_as_laid_between_film_shortest_in_plane_bond_and_face_shortest_repeat_degrees": 28.0, "k_mesh": [3, 2, 1], "electron_barrier_with_HSE06_edges_eV": 1.15, "ceramic_HSE06_gap_on_its_mesh_eV": 4.25, "barrier_range_over_the_middle_atoms_eV": 2.01, "barrier_definition": "The bulk's HSE06 conduction edge, lined up on the electrostatic potential at the slab's middle atoms, less the slab's r²SCAN+rVV10 Fermi level. The range is the span of those atoms' line-ups. That span is between single sites of a thin, relaxed slab, and isn't the mean's error. In 173 test designs the innermost atoms alone moved the mean by at most about 0.25 eV.", "bulk_HSE06_and_r2SCAN_edges_seconds_on_16_CPUs": 32, "crystals": ["TeO₂ is indexed in P41212, with a = 4.788 Å, c = 7.630 Å, as DFT relaxed it. It started from the Crystallography Open Database's entry 1530871, which PET-MAD relaxed first."], "structure_relaxed_by_PET_MAD": {"cell_angstrom": [[4.788, 7.63, 0.0], [-14.363, 7.63, 0.0], [0.0, 0.0, 31.585]], "elements": ["Te", "Te", "Te", "Te", "O", "O", "O", "O", "O", "O", "O", "O", "O", "O", "O", "O", "O", "O", "O", "O", "Te", "Te", "Te", "Te", "Te", "Te", "Te", "Te", "O", "O", "O", "O", "O", "O", "O", "O", "O", "O", "O", "O", "O", "O", "O", "O", "Te", "Te", "Te", "Te", "Te", "Te", "Te", "Te", "O", "O", "O", "O", "O", "O", "O", "O", "O", "O", "O", "O", "O", "O", "O", "O", "Te", "Te", "Te", "Te", "Te", "Te", "Te", "Te", "O", "O", "O", "O", "O", "O", "O", "O", "O", "O", "O", "O", "O", "O", "O", "O", "Te", "Te", "Te", "Te", "K", "K", "K", "K", "K", "K", "K", "K", "K", "K", "K", "K", "K", "K", "K", "K", "K", "K", "K", "K", "K", "K", "K", "K", "K", "K", "K", "K"], "positions_angstrom": [[-7.308, 13.245, 5.5], [-7.308, 5.615, 5.5], [2.268, 5.615, 5.5], [-2.52, 5.615, 5.5], [-8.778, 12.123, 5.656], [-3.99, 12.123, 5.656], [0.797, 4.493, 5.656], [-3.99, 4.493, 5.656], [-5.55, 9.897, 6.436], [-0.762, 9.897, 6.436], [-10.338, 9.897, 6.436], [-0.762, 2.267, 6.436], [-12.727, 7.189, 6.24], [-7.94, 7.189, 6.24], [1.636, 7.189, 6.24], [-3.152, 7.189, 6.24], [-6.291, 12.727, 7.035], [-6.291, 5.097, 7.035], [-11.079, 12.727, 7.035], [-1.504, 5.097, 7.035], [-4.956, 11.277, 7.432], [-4.956, 3.647, 7.432], [-9.743, 11.277, 7.432], [-0.168, 3.647, 7.432], [-9.478, 7.7, 7.74], [-4.69, 7.7, 7.74], [-14.266, 7.7, 7.74], [0.097, 7.7, 7.74], [-8.326, 9.084, 8.291], [-3.539, 9.084, 8.291], [-13.114, 9.084, 8.291], [1.249, 9.084, 8.291], [-6.445, 10.963, 8.88], [-1.657, 10.963, 8.88], [-11.232, 10.963, 8.88], [-1.657, 3.333, 8.88], [-8.85, 13.876, 8.774], [-8.85, 6.246, 8.774], [0.726, 6.246, 8.774], [-4.062, 6.246, 8.774], [-5.94, 8.119, 9.389], [-1.153, 8.119, 9.389], [-10.728, 8.119, 9.389], [3.635, 8.119, 9.389], [-7.066, 9.538, 9.929], [-2.279, 9.538, 9.929], [-11.854, 9.538, 9.929], [-2.279, 1.908, 9.929], [-7.322, 13.5, 10.137], [-7.371, 5.571, 10.198], [2.13, 5.58, 10.127], [-2.609, 5.567, 10.257], [-8.475, 11.959, 10.772], [-3.561, 11.703, 10.611], [1.003, 4.136, 10.301], [-3.81, 4.17, 10.581], [-5.684, 9.964, 11.367], [-0.779, 9.928, 11.316], [-10.258, 9.929, 11.358], [-0.681, 2.176, 11.258], [-12.661, 7.184, 11.277], [-8.0, 6.851, 11.563], [1.47, 6.734, 11.557], [-3.219, 6.907, 11.489], [-5.817, 12.985, 11.484], [-6.078, 5.081, 11.937], [-11.066, 12.548, 11.948], [-1.532, 4.848, 11.986], [-5.317, 11.489, 12.534], [-4.95, 3.662, 12.445], [-9.574, 11.46, 12.302], [-0.137, 3.569, 12.408], [-9.576, 7.312, 12.68], [-4.421, 7.688, 12.918], [-9.442, 15.146, 13.488], [-0.133, 7.511, 12.511], [-8.506, 8.179, 13.919], [-2.822, 8.821, 13.263], [-12.431, 8.34, 14.059], [0.897, 8.911, 13.19], [-6.847, 11.431, 13.571], [-1.415, 10.879, 14.048], [-10.971, 10.229, 15.748], [-0.847, 2.808, 13.94], [-9.024, 13.342, 13.79], [-9.536, 5.763, 13.799], [-0.159, 6.52, 14.106], [-4.146, 6.32, 14.16], [-4.94, 9.025, 14.61], [-2.566, 9.285, 16.229], [-12.24, 8.053, 16.916], [-0.513, 0.035, 15.192], [-6.964, 10.338, 19.277], [-3.224, 10.144, 14.682], [-12.65, 9.437, 15.677], [-2.062, 1.287, 17.526], [-0.084, 9.133, 15.486], [-2.189, 13.634, 14.185], [-6.857, 13.435, 15.267], [-11.696, 19.998, 14.733], [0.505, 14.995, 16.413], [-7.453, 9.897, 15.261], [-12.076, 13.429, 14.256], [0.387, 7.018, 18.519], [-3.504, 10.295, 18.444], [-4.98, 16.459, 17.403], [-9.65, 13.624, 16.999], [1.65, 11.558, 19.16], [-1.751, 14.647, 19.365], [-8.707, 16.583, 19.088], [1.947, 8.9, 22.336], [-1.473, 12.17, 22.336], [-4.893, 15.44, 22.336], [-8.312, 18.71, 22.336], [2.631, 14.35, 22.336], [-5.577, 9.99, 22.336], [-8.996, 13.26, 22.336], [1.605, 6.175, 26.085], [-1.815, 9.445, 26.085], [-5.235, 12.715, 26.085], [-8.654, 15.985, 26.085], [2.289, 11.625, 26.085], [-1.131, 14.895, 26.085], [-4.551, 18.165, 26.085]]}, "structure_relaxed_by_DFT": {"cell_angstrom": [[4.788, 7.63, 0.0], [-14.363, 7.63, 0.0], [0.0, 0.0, 31.585]], "elements": ["Te", "Te", "Te", "Te", "O", "O", "O", "O", "O", "O", "O", "O", "O", "O", "O", "O", "O", "O", "O", "O", "Te", "Te", "Te", "Te", "Te", "Te", "Te", "Te", "O", "O", "O", "O", "O", "O", "O", "O", "O", "O", "O", "O", "O", "O", "O", "O", "Te", "Te", "Te", "Te", "Te", "Te", "Te", "Te", "O", "O", "O", "O", "O", "O", "O", "O", "O", "O", "O", "O", "O", "O", "O", "O", "Te", "Te", "Te", "Te", "Te", "Te", "Te", "Te", "O", "O", "O", "O", "O", "O", "O", "O", "O", "O", "O", "O", "O", "O", "O", "O", "Te", "Te", "Te", "Te", "K", "K", "K", "K", "K", "K", "K", "K", "K", "K", "K", "K", "K", "K", "K", "K", "K", "K", "K", "K", "K", "K", "K", "K", "K", "K", "K", "K"], "positions_angstrom": [[-7.308, 13.245, 5.5], [-7.308, 5.615, 5.5], [2.268, 5.615, 5.5], [-2.52, 5.615, 5.5], [-8.778, 12.123, 5.656], [-3.99, 12.123, 5.656], [0.797, 4.493, 5.656], [-3.99, 4.493, 5.656], [-5.55, 9.897, 6.436], [-0.762, 9.897, 6.436], [-10.338, 9.897, 6.436], [-0.762, 2.267, 6.436], [-12.727, 7.189, 6.24], [-7.94, 7.189, 6.24], [1.636, 7.189, 6.24], [-3.152, 7.189, 6.24], [-6.291, 12.727, 7.035], [-6.291, 5.097, 7.035], [-11.079, 12.727, 7.035], [-1.504, 5.097, 7.035], [-4.956, 11.277, 7.432], [-4.956, 3.647, 7.432], [-9.743, 11.277, 7.432], [-0.168, 3.647, 7.432], [-9.478, 7.7, 7.74], [-4.69, 7.7, 7.74], [-14.266, 7.7, 7.74], [0.097, 7.7, 7.74], [-8.326, 9.084, 8.291], [-3.539, 9.084, 8.291], [-13.114, 9.084, 8.291], [1.249, 9.084, 8.291], [-6.445, 10.963, 8.88], [-1.657, 10.963, 8.88], [-11.232, 10.963, 8.88], [-1.657, 3.333, 8.88], [-8.85, 13.876, 8.774], [-8.85, 6.246, 8.774], [0.726, 6.246, 8.774], [-4.062, 6.246, 8.774], [-5.94, 8.119, 9.389], [-1.153, 8.119, 9.389], [-10.728, 8.119, 9.389], [3.635, 8.119, 9.389], [-7.066, 9.538, 9.929], [-2.279, 9.538, 9.929], [-11.854, 9.538, 9.929], [-2.279, 1.908, 9.929], [-7.255, 13.478, 10.059], [-7.26, 5.576, 10.238], [2.203, 5.567, 10.046], [-2.614, 5.621, 10.159], [-8.431, 11.985, 10.663], [-3.559, 11.782, 10.628], [1.02, 4.202, 10.378], [-3.734, 4.152, 10.494], [-5.601, 9.965, 11.312], [-0.818, 10.018, 11.255], [-10.219, 9.956, 11.242], [-0.769, 2.226, 11.361], [-12.618, 7.174, 11.225], [-7.889, 6.954, 11.515], [1.674, 6.836, 11.433], [-3.291, 6.872, 11.379], [-5.877, 12.907, 11.431], [-6.06, 5.067, 11.889], [-10.982, 12.542, 11.803], [-1.431, 5.006, 11.928], [-5.202, 11.456, 12.461], [-4.796, 3.67, 12.37], [-9.484, 11.46, 12.189], [-0.18, 3.67, 12.407], [-9.564, 7.388, 12.478], [-4.449, 7.653, 12.924], [-9.684, 15.007, 12.738], [0.119, 7.739, 12.285], [-8.826, 8.582, 13.679], [-2.701, 8.583, 13.122], [-13.233, 8.713, 13.564], [1.157, 9.239, 12.661], [-6.731, 11.33, 13.493], [-1.121, 10.679, 13.989], [-12.597, 10.7, 15.504], [-1.018, 3.226, 14.047], [-8.988, 13.38, 13.419], [-9.465, 5.954, 13.693], [0.309, 6.961, 13.949], [-4.29, 6.197, 14.056], [-4.701, 8.823, 14.602], [-2.125, 8.672, 15.904], [-12.802, 7.953, 16.187], [-1.146, -0.072, 14.315], [-8.233, 11.213, 18.064], [-2.832, 9.824, 14.643], [-13.85, 9.3, 15.364], [-2.25, -0.107, 18.676], [1.804, 9.167, 15.089], [-2.198, 13.277, 14.272], [-6.914, 13.435, 14.933], [-11.409, 20.996, 14.536], [0.632, 14.721, 16.599], [-7.083, 9.569, 15.133], [-12.189, 12.942, 14.08], [1.297, 4.383, 17.821], [-4.787, 11.407, 17.885], [-5.665, 16.877, 15.696], [-9.908, 13.563, 16.148], [-0.622, 8.835, 17.885], [-3.07, 15.43, 18.595], [-8.242, 14.846, 18.594], [0.784, 8.926, 21.475], [-2.636, 12.196, 21.475], [-6.055, 15.466, 21.475], [-9.475, 18.736, 21.475], [1.468, 14.376, 21.475], [-6.739, 10.016, 21.475], [-10.159, 13.286, 21.475], [0.442, 6.2, 25.224], [-2.977, 9.47, 25.224], [-6.397, 12.74, 25.224], [-9.817, 16.01, 25.224], [1.126, 11.65, 25.224], [-2.294, 14.92, 25.224], [-5.713, 18.191, 25.224]]}, "work_of_adhesion_is_capped": "The calculated work to part is larger than the metal's own work of cohesion, so the work of adhesion is the latter. The work to part is the interface's, and a margin of under about 0.1 J/m² doesn't settle which would break first.", "notes_on_the_results": {"warnings": ["This interface has reacted: the film has pulled 2 Te out of place, breaking each one's shortest bond to the ceramic. So these works are not those of an intact interface.", "The first layer's atoms have moved sideways against one another by 2.2 Å in rms, so that layer has turned or rearranged under the rest of the film, and the results are for that structure. In PET-MAD this placing takes 2.49 J/m² to part, against a median of 2.28 for all 16.", "The ceramic's top, from which the height is taken, is at its highest Te, and 4.13 Å above the bare face's. Of the atoms in its outer 1 Å, 3 of 4 Te have risen by 0.82 to 4.13 Å, 11 of 14 O have risen by 0.14 to 1.82 Å and 2 of 14 O have sunk by 0.14 to 0.36 Å. The rest have kept their heights within 0.1 Å.", "Relaxed from where they part, the two sides would give 3.72 J/m². The work to part is less, since a side lies lower when it's relaxed as it was first made.", "In every placing that PET-MAD tried, some atom left its layer, so this interface is not abrupt.", "By PET-MAD's energies of known phases, these two would react, by 0.94 eV an atom. This is their contact before any new phase has grown."]}, "run_times": ["search of a film's placings with PET-MAD (124 atoms): 363 s on 16 vCPUs (AMD EPYC).", "r²SCAN+rVV10 relaxation of a slab, 9 runs (28 to 124 atoms): 15 to 2,836 s each on 16 vCPUs (AMD EPYC, Intel Xeon).", "r²SCAN+rVV10 levels of a slab (124 atoms): 85 s on 16 vCPUs (AMD EPYC)."]}